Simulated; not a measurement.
{"formula": "ZrTi4Co", "space_group": "C2/m", "property": "magnetic ordering temperature, exchange couplings and magnons", "method": {"name": "r²SCAN linear response, with a classical Monte Carlo", "program": "The DFT code and UppASD 6.0.2"}, "notes": ["The spins are turned slightly, with all the electrons free to relax, and the energy is mapped on E = −Σ J e·e over pairs of unit vectors, so a positive J favours parallel spins.", "The model leaves out anisotropy, which can hold a collinear order against a small gain.", "The Curie–Weiss temperature is much rougher than an ordering temperature, and can have the wrong sign where couplings compete.", "A coupling's neighbours are the number of such pairs that an atom of its first site has, on average.", "An element's sites are numbered as they come in the structure.", "The remaining notes are on the crystal's structure and ground state.", "r²SCAN puts the magnetic metals Cr, Fe and Co too low in energy beside many of their compounds, so one that has been made can seem unstable, most of all where that element is among its competing phases.", "r²SCAN can give a metal moments that are too large, or that the real one lacks, and can choose the wrong order."], "caution": "Some of these results are doubtful; see the notes after them.", "values": {"neel_temperature_K": null, "mean_field_temperature_K": null, "curie_weiss_temperature_K": 28, "model_keeps_the_order": false, "magnon_bandwidth_meV": null, "mean_spins_with_what_they_induce_μB": {"Co": 0.95}, "chief_couplings": [{"pair": "Co–Co", "distance_Å": 4.46, "neighbours": 2, "spins": "parallel", "J_meV": 0.22}, {"pair": "Co–Co", "distance_Å": 5.33, "neighbours": 4, "spins": "opposed", "J_meV": 1.49}, {"pair": "Co–Co", "distance_Å": 5.52, "neighbours": 2, "spins": "opposed", "J_meV": 0.66}, {"pair": "Co–Co", "distance_Å": 5.57, "neighbours": 4, "spins": "parallel", "J_meV": 4.36}, {"pair": "Co–Co", "distance_Å": 7.1, "neighbours": 4, "spins": "opposed", "J_meV": -1.92}, {"pair": "Co–Co", "distance_Å": 8.26, "neighbours": 4, "spins": "opposed", "J_meV": -0.98}, {"pair": "Co–Co", "distance_Å": 9.31, "neighbours": 4, "spins": "parallel", "J_meV": -0.53}, {"pair": "Co–Co", "distance_Å": 9.69, "neighbours": 2, "spins": "parallel", "J_meV": -0.57}]}, "structure": {"cell": {"a": 9.685, "b": 4.459, "c": 5.519, "beta": 121.4}, "sites": [["Zr", "2a", 0, 0, 0], ["Ti", "4i", 0.2895, 0, 0.6526], ["Ti", "4i", 0.3506, 0, 0.1968], ["Co", "2c", 0, 0, 0.5]], "relaxed_in": "r²SCAN", "starting_structure": "a calculated one from the Alexandria database"}, "ground_state": {"method": "r²SCAN", "program": "dft", "energy_above_hull_meV_per_atom": 77, "magnetic_order": "antiferromagnetic"}, "notes_on_the_results": {"notes": ["In this calculation it is a metal. The moments on Ti1 (0.22 μB) and Ti2 (0.25 μB) count as induced, and not as spins. Induced moments are by Hirshfeld's partitioning.", "All of one atom's couplings add up to: Co +22.9 meV. In such a sum each counts as positive where it favours this order. The model fades them out between 12 and 24 Å, and each sum is of the faded ones, though the chief couplings are given whole. In the model, parallel spins lie 7.8 meV per spin above this order, with the structure held.", "Cooled in UppASD, the model ends in a spiral or canted state, 1.2 meV per spin below this order. That gain is 9.8% of the cooled state's energy. In that state the Co–Co pairs at 7.10 Å that are opposed in this order have a mean cosine of −0.50, and the Co–Co pairs at 9.31 Å that are parallel in this order have a mean cosine of −0.50.", "In a classical Monte Carlo (UppASD) the cooled state orders at 72 K, against 98 K in mean field. Since that state isn't the collinear order that was calculated, neither of its temperatures is given as a value. Couplings from small turns may not hold so far from the calculated order, so they suggest only that turning some spins would lower it. Moments this small change their size as they turn, which the model leaves out, so the temperatures may be wrong by a factor of two or more.", "The response is on a k-mesh of 540 points, with a smearing of 0.1 eV.", "A metal's distant couplings converge slowly. In our test on 142 metals of up to 16 atoms, by the force theorem, a k-mesh 1.5 times as fine, with the couplings faded out by 36 Å, changed the mean-field temperature by a median 1%. It changed those stiffnesses and magnon speeds that we would give as values by a median 3%, and one in ten by over 14%, and it reversed the order's stability against small turns in 9 of the metals."]}, "run_times": {"this_property": ["r²SCAN single point (12 atoms, 100 k-points, spin-polarised, light settings): 45 s on 4 vCPUs (Intel Xeon).", "r²SCAN single point with exchange couplings (12 atoms, 540 k-points, spin-polarised): 37 min on 16 vCPUs (Intel Xeon).", "UppASD, classical Heisenberg Monte Carlo temperature scan with the model's ground state (2 spins and 562 couplings per cell, supercells of some thousands of spins): 5.6 min on 2 vCPUs (AMD EPYC).", "Together these used 10 vCPU-hours."]}}